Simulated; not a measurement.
{"material": "amorphous La₅₁Al₃₄Zr₁₅ oxynitride with 16% N", "nominal_atomic_percent": {"Al": 13.83, "La": 20.75, "N": 9.49, "O": 49.83, "Zr": 6.1}, "how_its_cells_were_made": "The learned potential PET-MAD-S 1.6 cooled 6 melts of about 98 atoms (starting temperature 3600 to 4300 K) at 79 to 95 K/ps, with its pressure corrected to DFT's, to 45% of their starting temperature, and then to 300 K in a few ps. VASP, in r²SCAN+rVV10 without spin, then relaxed each glass's atoms and volume at 0 K. Springs kept the hot anions from pairing. So fast a quench leaves more disorder than a real glass has, and the composition may really crystallise or unmix.", "cell": "Number 5 of 6. One cell's values scatter about the glass's.", "atoms_in_the_cell": {"Al": 13, "La": 20, "N": 9, "O": 48, "Zr": 6}, "structure": {"method": "A learned potential's quench, last relaxed in r²SCAN+rVV10 by our DFT code.", "cubic_cell_side_angstrom": 11.207, "positions_angstrom": {"Al": [[3.41, 7.29, 0.11], [6.31, 0.19, 0.07], [1.59, 9.29, 8.06], [6.33, 3.26, 10.96], [5.9, 8.33, 0.62], [3.46, 4.66, 9.6], [1.09, 6.53, 9.26], [7.04, 9.67, 8.98], [2.78, 10.32, 10.92], [1.22, 0.44, 5.59], [10.81, 4.67, 7.15], [8.43, 7.89, 11.06], [7.72, 5.65, 6.34]], "La": [[8.52, 9.93, 2.17], [2.77, 8.72, 5.21], [6.19, 3.03, 3.87], [8.29, 5.3, 2.14], [3.57, 2.15, 0.29], [4.18, 10.58, 2.55], [8.58, 1.18, 8.61], [9.42, 2.68, 5.27], [6.21, 7.39, 4.11], [5.08, 7.07, 8.06], [11.06, 10.54, 10.87], [0.6, 7.82, 1.79], [10.58, 6.55, 4.62], [3.57, 5.48, 2.83], [9.76, 10.07, 5.44], [6.25, 10.72, 5.78], [2.64, 4.99, 6.04], [1.37, 1.97, 8.68], [0.83, 1.46, 2.57], [8.79, 4.73, 9.47]], "N": [[5.84, 1.84, 0.84], [0.36, 8.24, 8.99], [7.98, 3.87, 0.34], [2.43, 0.2, 4.2], [2.31, 10.6, 9.16], [1.92, 0.27, 0.87], [8.49, 2.75, 3.1], [8.68, 6.95, 9.6], [4.06, 4.61, 7.84]], "O": [[10.34, 8.75, 3.43], [1.88, 1.89, 6.42], [10.19, 3.2, 7.87], [4.46, 10.85, 10.9], [10.92, 0.89, 4.83], [2.17, 3.48, 1.88], [4.84, 9.29, 4.37], [6.9, 2.87, 9.24], [3.88, 1.81, 8.99], [10.19, 0.35, 1.75], [2.35, 8.73, 0.29], [0.99, 5.49, 7.8], [2.83, 6.35, 9.76], [4.52, 7.66, 1.7], [9.42, 5.79, 7.11], [7.43, 7.49, 1.33], [5.7, 9.4, 7.9], [8.64, 9.71, 8.19], [8.38, 0.79, 6.32], [2.81, 8.15, 7.37], [10.37, 8.1, 6.24], [8.16, 0.44, 0.12], [10.76, 5.7, 2.05], [0.06, 4.37, 5.48], [6.46, 0.11, 9.36], [2.1, 3.68, 10.23], [7.25, 3.9, 5.97], [6.85, 5.28, 8.0], [0.04, 5.59, 10.35], [10.74, 2.94, 0.83], [9.82, 8.7, 0.57], [6.79, 7.18, 6.29], [2.26, 6.16, 1.04], [3.74, 3.45, 4.57], [7.7, 9.62, 4.34], [5.5, 1.95, 6.37], [0.98, 10.21, 6.58], [4.82, 4.21, 10.68], [8.33, 5.86, 4.52], [4.94, 7.7, 10.44], [1.64, 7.02, 3.86], [6.18, 10.02, 1.41], [5.91, 5.13, 2.92], [5.18, 0.87, 3.98], [3.95, 11.04, 6.62], [4.1, 6.55, 5.05], [7.17, 9.02, 10.57], [10.69, 0.82, 9.31]], "Zr": [[8.85, 2.12, 1.19], [9.72, 7.9, 8.16], [3.69, 1.52, 5.34], [0.77, 4.53, 0.71], [4.3, 11.13, 8.62], [5.81, 3.53, 7.64]]}}, "density": {"method": "The volume that VASP's r²SCAN+rVV10 gave after the learned potential's quench.", "known_error": "It was 4% from the measured density (root mean square) in 45 oxide glasses and dense films.", "g_per_cm3": 5.39}, "thermal_conductivity": {"method": "Calculated by the harmonic theory of Allen and Feldman, in r²SCAN+rVV10 without spin, by our plane-wave PAW DFT code. That relaxed the cell's atoms again at its volume, to 0.003 eV/Å, and found its force constants by perturbation theory, at 500 eV and Γ. They were interpolated to 4×4×4 wavevectors, with the long-ranged forces of the Born charges. A mode's diffusivity sums its couplings to the others by the heat flux, and we gave that sum's delta function a Gaussian's standard deviation of 1.1 meV, which is four spacings of the lower half of the modes. The modes have Bose–Einstein statistics, and the structure is frozen at every temperature. Anharmonicity, the long free paths of sound waves, any electrons' heat and a film's interfaces are left out.", "known_error": "It usually reads low, and it failed its check on films. For about 55 bulk oxide glasses at room temperature, it gave a median 0.8 of the measured value, and 0.65 to 1.1 for eight in ten. About a quarter of those were measured as diffusivities, which we multiplied by our own heat capacities. For 19 oxide and nitride films the median was 0.8 too, but that range was 0.5 to 1.6, and it predicted the changes between one laboratory's films no better than assuming none. In–Zn and In–Ga–Zn oxides read 0.45 to 0.75, and no oxide of Hf or Zr could be checked. Other temperatures are nearly unchecked, and the cold values can be much lower still, as Si₃N₄'s was at 100 K.", "at_300_k_w_per_m_k": 0.783, "along_x_y_and_z_at_300_k_w_per_m_k": [0.855, 0.779, 0.716], "by_temperature_w_per_m_k": {"100 K": 0.396, "150 K": 0.545, "200 K": 0.654, "250 K": 0.73, "300 K": 0.783, "400 K": 0.849, "500 K": 0.885, "600 K": 0.906}}, "dielectric_response": {"method": "Perturbation theory in r²SCAN+rVV10 by our DFT code, on a shifted 2×2×2 mesh, with the ions' part from the harmonic modes at Γ. One soft mode can dominate that part in a cell.", "known_error": "These weren't themselves checked against measurements. In 356 oxide cells both constants were a median 2% above those of a method in VASP, whose static constant erred by about 25% against measured oxides. That one was 1.6 to 1.8 times too high for five of nine films with much La or Zr, and only 0.4 to 0.6 of the four highest measured constants, those of Nb₂O₅, SrTa₂O₆, LaLuO₃ and a bismuth borate.", "electronic_dielectric_constant": 4.31, "static_dielectric_constant": 20.9, "mean_born_charges_e": {"Al": 2.72, "La": 4.05, "N": -2.91, "O": -2.45, "Zr": 4.62}}, "run_times": ["r²SCAN+rVV10 relaxation, perturbation theory with a field and Allen–Feldman sums in our DFT code (96 atoms): 505 s on 16 vCPUs (AMD EPYC)."]}